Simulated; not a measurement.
{"formula": "Sc2Ni2Sn", "space_group": "P4/mbm", "property": "phonon-limited electrical resistivity", "method": {"name": "Harmonic phonons and their coupling to the electrons by linear response in r²SCAN, without spin–orbit coupling, and then the Boltzmann equation, whose result our own script scales to the converged plasma energy", "program": "dft", "known_error": "In our tests it gave 0.35 to 1.6 times the measured resistivities of 37 compounds, and typically 0.85 times."}, "notes": ["The mesh of phonons stands for a supercell 12 Å wide. The electrons' smearing of 0.4 eV, with which the phonons were calculated, can hide a weak charge-density wave. For the sums over the Fermi surface, the phonons and their coupling were interpolated onto a much denser mesh.", "The resistivity that is given without an axis is the inverse of the conductivity's mean over directions, the mean free path is a mean too, and the plasma energy a root mean square.", "In our tests on 20 superconductors, λ in r²SCAN was typically 1.5 times the value inferred from experiment."], "caution": "Some of these results are doubtful; see the notes after them.", "values": {"resistivity_300K_microohm_cm": 27, "resistivity_by_axis_300K_microohm_cm": {"a": 46, "c": 15}, "resistivity_rise_300K_percent_per_K": 0.36, "resistivity_77K_microohm_cm": 4.3, "resistivity_of_8nm_wire_along_best_of_three_axes_300K_microohm_cm": 18, "current_weighted_mean_free_path_300K_nm": 4.9, "drude_lifetime_300K_fs": 9.6, "electronic_thermal_conductivity_by_wiedemann_franz_300K_W_per_m_K": 27, "plasma_energy_eV": 4.4, "plasma_energy_by_axis_eV": {"a": 3.1, "c": 6.1}, "root_mean_square_fermi_speed_1e6_m_per_s": 0.41, "states_of_both_spins_at_fermi_level_per_eV_per_atom": 0.72, "electron_phonon_coupling_lambda": 0.44, "transport_electron_phonon_coupling": 0.47, "phonon_energy_below_which_half_of_the_transport_coupling_lies_meV": 16, "phonon_energy_below_which_half_of_the_resistivity_at_77K_lies_meV": 14}, "structure": {"cell": {"a": 7.08, "c": 3.356}, "sites": [["Sc", "4g", 0.1693, 0.6693, 0], ["Ni", "4h", 0.3762, 0.8762, 0.5], ["Sn", "2b", 0, 0, 0.5]], "relaxed_in": "r²SCAN", "starting_structure": "a measured one from the Crystallography Open Database"}, "ground_state": {"method": "r²SCAN", "program": "dft", "energy_above_hull_meV_per_atom": 12, "magnetic_order": "none"}, "notes_on_the_results": {"notes": ["In μΩ cm, the resistivity is 1207 times the transport coupling, λ_tr, over the square of the plasma energy in eV, times 0.96 for how fully 300 K excites the phonons, and times 0.93 for the rest: the current favours the states that scatter least, and the bands change within kT of the Fermi level. The rise with temperature and the value at 77 K are by Ziman's formula, which at 77 K lay 10 to 80% above the full Boltzmann equation in our tests.", "The wire is a square one along c, the best of three directions at right angles, whose walls scatter every electron diffusely. Wires in other directions may differ: in our two tests on cubic metals, they gave up to 7% more in NiAl, and about twice as much in ReO₃.", "The mean free path isn't scaled to the converged plasma energy, and its convergence with the mesh for the Fermi surface wasn't checked. With an eighth of the points on the mesh for the Fermi surface, the resistivity comes out within 1%, and the wire's differs by under 1%. The full mesh's density of states is within 3% of the converged one. The phonons' own mesh wasn't refined. At q = (0.5, 0, 0) and q = (0.5, 0, 0.5) in the reciprocal axes of the cell that is given, where a distortion would double the primitive cell, the phonons are merely interpolated, so an instability there could be missed.", "The remaining notes are on the crystal's structure and ground state.", "Learned potentials relaxed some other structures of this formula and put them higher, and DFT didn't calculate them, so one may still be lower."]}, "run_times": {"this_property": ["r²SCAN single point, 2 runs (10 atoms): 9 s (72 k-points) and 20 s (500 k-points) on 4 vCPUs (AMD EPYC).", "r²SCAN relaxation (10 atoms, 216 k-points, 4 steps): 20 s on 4 vCPUs (AMD EPYC).", "r²SCAN DFPT electron–phonon coupling with its ground state, Boltzmann resistivity and Eliashberg equations (10 atoms, 216 k-points, 8-point q-mesh, 4,096-point fine k- and q-mesh): 37 min on 60 vCPUs (Intel Xeon).", "Together these used 37 vCPU-hours."]}}